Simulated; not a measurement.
{"formula": "Ni3(AsO4)2", "space_group": "Cmce", "property": "phonon spectrum", "method": {"name": "harmonic phonons by finite displacements in r²SCAN+U", "program": "The DFT code for the forces and phonopy 4.13 for the interpolation, with our own scripts for the force constants and sums", "known_error": "In our tests of r²SCAN on magnetic insulators, mostly with a U, the highest optical frequency at Γ, without any longitudinal shift, was typically 1% from the measured one and at worst 35% (17 crystals), and the entropy, which lacks the spins' part, up to 22% too low (4)."}, "notes": ["The force constants are from frozen waves at 6 distinct wavevectors, on a superlattice that is at least 11 Å across.", "Its magnetic state has less symmetry than its space group, as has any distortion that comes with it, which can split modes, and where it makes two kinds of one named point, the softer is listed.", "The LO–TO splitting is from Born charges and ε∞ found by perturbation theory with PBEsol+U, on the crystal as relaxed in PBEsol+U, with a U of 6.2 eV on Ni, so the longitudinal modes and the highest frequency are less sure than the rest.", "The optical frequencies at Γ are without the shift of the longitudinal modes.", "The sums over the modes are given whether or not the crystal survives to each temperature, and leave out anharmonicity, thermal expansion and the spins' part.", "The forces are those of its calculated ferrimagnetic order at 0 K.", "An instability between the calculated wavevectors could be missed, as could a weak one to a uniform strain.", "The Debye temperature is that of a Debye spectrum with the same mean frequency, and can lie far from the usual one, which rests on the sound waves.", "The dispersion's lines are in the reciprocal axes of the conventional cell, and run from Γ up to the wave that doubles the primitive cell. A point with * is interpolated, which is least sure for the lowest branches, and can make a real mode imaginary. At ζ = 0 the longitudinal modes have their shift for that direction.", "Wavevectors q are in the reciprocal axes of the conventional cell. After ≡ comes the shortest equivalent one.", "The remaining notes are on the crystal's structure and ground state.", "In our tests on oxides of divalent Mn or Ni, the gap in r²SCAN with a U was mostly too narrow, by up to 1.8 eV.", "r²SCAN+U can choose the wrong magnetic order, or give one to a crystal that really has none."], "caution": "The crystal's structure or ground state is in some doubt; see the notes after the results.", "structure": {"cell": {"a": 5.929, "b": 11.277, "c": 8.177}, "sites": [["Ni", "4a", 0, 0, 0], ["Ni", "8e", 0.25, 0.1332, 0.25], ["As", "8f", 0, 0.1241, 0.6156], ["O", "8f", 0, 0.0021, 0.7487], ["O", "8f", 0, 0.2468, 0.7338], ["O", "16g", 0.2362, 0.1207, 0.5001]], "relaxed_in": "r²SCAN+U (U = 2.4 eV on Ni)", "starting_structure": "a measured one from the Crystallography Open Database"}, "values": {"has_imaginary_modes": false, "highest_frequency_cm-1": 898, "optical_frequencies_at_gamma_cm-1": [124, 138, 140, 145, 156, 156, 157, 171, 171, 173, 179, 183, 189, 190, 192, 200, 210, 216, 227, 236, 252, 252, 255, 269, 272, 291, 296, 305, 312, 316, 323, 324, 330, 331, 332, 333, 335, 346, 347, 350, 357, 393, 405, 411, 429, 430, 459, 461, 462, 473, 474, 476, 477, 488, 496, 497, 506, 527, 533, 653, 655, 660, 688, 780, 784, 792, 797, 798, 798, 811, 812, 817, 824, 827, 854], "highest_longitudinal_frequency_at_gamma_cm-1": 895, "frequencies_at_zone_boundary_cm-1": {"q = (0, 0, 1/2)": [72, 72, 77, 77, 129, 130, 144, 144, 157, 157, 170, 170, 172, 172, 178, 179, 183, 183, 196, 196, 230, 230, 253, 253, 254, 255, 285, 285, 294, 295, 313, 313, 324, 324, 332, 332, 333, 333, 338, 338, 345, 345, 365, 365, 374, 375, 416, 417, 449, 449, 471, 471, 474, 474, 486, 486, 493, 493, 501, 502, 534, 534, 658, 658, 691, 691, 783, 783, 793, 794, 802, 802, 813, 814, 827, 827, 859, 859], "q = (1, 0, 0) ≡ (0, 1, 0)": [87, 94, 110, 127, 132, 135, 147, 153, 158, 162, 168, 174, 180, 182, 189, 191, 192, 194, 199, 201, 224, 238, 243, 246, 252, 254, 259, 261, 261, 262, 262, 272, 312, 318, 320, 337, 340, 343, 349, 352, 357, 377, 378, 380, 386, 393, 413, 445, 449, 454, 459, 460, 463, 464, 473, 473, 489, 494, 507, 519, 531, 537, 650, 661, 673, 723, 780, 784, 787, 791, 791, 800, 815, 816, 819, 821, 845, 898], "q = (1, 0, 1/2) ≡ (0, 1, 1/2)": [111, 111, 113, 113, 126, 126, 132, 132, 166, 166, 166, 166, 168, 169, 196, 196, 211, 211, 216, 216, 222, 222, 240, 240, 247, 248, 255, 255, 265, 265, 265, 266, 320, 320, 335, 335, 343, 343, 364, 364, 365, 365, 370, 370, 381, 381, 421, 421, 431, 431, 460, 460, 474, 475, 488, 488, 495, 495, 504, 504, 537, 537, 663, 663, 684, 684, 783, 783, 787, 787, 794, 795, 815, 816, 820, 820, 876, 877], "q = (1/2, 1/2, 0)": [111, 111, 114, 114, 143, 143, 157, 157, 161, 161, 166, 166, 177, 177, 186, 186, 194, 194, 216, 216, 228, 228, 238, 238, 243, 243, 267, 267, 276, 276, 301, 301, 319, 319, 322, 322, 332, 332, 340, 340, 360, 360, 381, 381, 387, 387, 425, 425, 448, 448, 452, 452, 475, 475, 478, 478, 493, 493, 521, 521, 528, 528, 662, 662, 668, 668, 784, 784, 794, 794, 806, 806, 818, 818, 833, 833, 859, 859], "q = (1/2, 1/2, 1/2)": [116, 116, 123, 123, 133, 133, 137, 137, 153, 153, 168, 168, 189, 189, 196, 196, 199, 199, 206, 206, 231, 231, 232, 232, 248, 248, 260, 260, 272, 272, 316, 316, 319, 319, 324, 324, 331, 331, 353, 353, 354, 354, 374, 374, 379, 379, 415, 415, 440, 440, 465, 465, 479, 479, 483, 483, 486, 486, 526, 526, 527, 527, 660, 660, 668, 668, 785, 785, 790, 790, 807, 807, 817, 817, 834, 834, 858, 858]}, "dispersion_cm-1": {"(ζ, 0, 0)": {"ζ = 0": [0, 0, 0, 124, 138, 140, 145, 156, 156, 157, 171, 171, 173, 179, 183, 189, 190, 192, 201, 210, 216, 227, 236, 252, 252, 269, 272, 282, 291, 296, 305, 312, 316, 323, 323, 330, 331, 332, 333, 335, 346, 347, 350, 362, 393, 405, 411, 429, 430, 459, 461, 462, 473, 476, 477, 488, 496, 497, 506, 526, 527, 533, 653, 655, 660, 688, 780, 792, 797, 798, 798, 811, 812, 817, 824, 827, 854, 861], "ζ = 1/2*": [102, 108, 120, 125, 139, 144, 147, 149, 162, 165, 168, 172, 173, 177, 187, 189, 192, 198, 213, 221, 226, 229, 230, 241, 244, 250, 264, 265, 270, 281, 296, 306, 313, 318, 321, 323, 326, 341, 347, 351, 353, 367, 367, 380, 388, 391, 421, 428, 442, 445, 452, 465, 471, 476, 479, 482, 486, 496, 519, 522, 525, 536, 656, 661, 666, 675, 782, 788, 788, 797, 804, 807, 821, 821, 828, 830, 859, 860], "ζ = 1": [87, 94, 110, 127, 132, 135, 147, 153, 158, 162, 168, 174, 180, 182, 189, 191, 192, 194, 199, 201, 224, 238, 243, 246, 252, 254, 259, 261, 261, 262, 262, 272, 312, 318, 320, 337, 340, 343, 349, 352, 357, 377, 378, 380, 386, 393, 413, 445, 449, 454, 459, 460, 463, 464, 473, 473, 489, 494, 507, 519, 531, 537, 650, 661, 673, 723, 780, 784, 787, 791, 791, 800, 815, 816, 819, 821, 845, 898]}, "(0, ζ, 0)": {"ζ = 0": [0, 0, 0, 124, 138, 140, 145, 156, 156, 157, 171, 173, 173, 179, 183, 189, 191, 192, 200, 210, 216, 230, 236, 252, 252, 255, 269, 272, 296, 305, 305, 316, 323, 323, 330, 331, 332, 333, 335, 346, 347, 348, 352, 357, 393, 405, 411, 429, 430, 459, 462, 463, 473, 474, 476, 477, 488, 497, 506, 512, 527, 533, 653, 655, 688, 726, 780, 784, 792, 797, 798, 798, 811, 812, 822, 824, 827, 895], "ζ = 1/2*": [50, 51, 99, 136, 140, 140, 144, 145, 156, 159, 160, 178, 179, 185, 185, 189, 189, 190, 193, 205, 226, 233, 237, 248, 248, 253, 258, 274, 277, 285, 291, 295, 316, 320, 322, 332, 336, 340, 346, 348, 350, 358, 367, 368, 393, 400, 411, 437, 440, 460, 461, 462, 468, 469, 473, 475, 488, 496, 507, 515, 529, 535, 651, 658, 681, 725, 780, 784, 791, 791, 795, 799, 813, 817, 817, 823, 838, 896], "ζ = 1": [87, 94, 110, 127, 132, 135, 147, 153, 158, 162, 168, 174, 180, 182, 189, 191, 192, 194, 199, 201, 224, 238, 243, 246, 252, 254, 259, 261, 261, 262, 262, 272, 312, 318, 320, 337, 340, 343, 349, 352, 357, 377, 378, 380, 386, 393, 413, 445, 449, 454, 459, 460, 463, 464, 473, 473, 489, 494, 507, 519, 531, 537, 650, 661, 673, 723, 780, 784, 787, 791, 791, 800, 815, 816, 819, 821, 845, 898]}, "(0, 0, ζ)": {"ζ = 0": [0, 0, 0, 124, 138, 140, 145, 156, 156, 157, 171, 172, 173, 179, 183, 189, 190, 192, 200, 210, 218, 227, 236, 252, 252, 255, 269, 277, 291, 296, 310, 312, 316, 323, 330, 331, 331, 332, 333, 335, 346, 350, 354, 357, 393, 405, 411, 429, 459, 461, 462, 466, 473, 474, 476, 477, 488, 496, 505, 506, 527, 533, 655, 660, 688, 693, 780, 784, 792, 797, 798, 811, 811, 817, 824, 827, 854, 859], "ζ = 1/4*": [37, 40, 68, 105, 111, 147, 150, 155, 160, 161, 165, 168, 171, 175, 183, 187, 188, 189, 199, 200, 215, 231, 242, 252, 254, 267, 271, 277, 291, 303, 307, 315, 317, 327, 331, 332, 332, 333, 334, 336, 348, 348, 355, 357, 383, 396, 411, 425, 449, 457, 466, 471, 475, 477, 477, 481, 489, 497, 500, 506, 530, 534, 656, 659, 689, 693, 781, 784, 792, 796, 799, 807, 812, 816, 826, 827, 856, 859], "ζ = 1/2": [72, 72, 77, 77, 129, 130, 144, 144, 157, 157, 170, 170, 172, 172, 178, 179, 183, 183, 196, 196, 230, 230, 253, 253, 254, 255, 285, 285, 294, 295, 313, 313, 324, 324, 332, 332, 333, 333, 338, 338, 345, 345, 365, 365, 374, 375, 416, 417, 449, 449, 471, 471, 474, 474, 486, 486, 493, 493, 501, 502, 534, 534, 658, 658, 691, 691, 783, 783, 793, 794, 802, 802, 813, 814, 827, 827, 859, 859]}}, "density_of_states": {"bin_width_cm-1": 50, "percent_of_modes": [0, 2, 8, 13, 9, 8, 11, 8, 5, 10, 5, 0, 0, 5, 0, 6, 7, 2]}, "mean_frequency_cm-1": 401, "mean_frequency_by_element_cm-1": {"Ni": 225, "As": 329, "O": 484}, "debye_temperature_of_the_mean_frequency_K": 769, "widest_gap_cm-1": 112, "branch_groups": [{"branches": 62, "range_cm-1": [0, 538], "kinetic_energy_percent": {"O": 55, "Ni": 29, "As": 16}}, {"branches": 4, "range_cm-1": [650, 726], "kinetic_energy_percent": {"O": 86, "As": 14}}, {"branches": 12, "range_cm-1": [780, 898], "kinetic_energy_percent": {"O": 86, "As": 14}}], "zero_point_energy_meV_per_atom": 74.5, "vibrational_free_energy_meV_per_atom": {"50 K": 74, "100 K": 73, "200 K": 66, "298 K": 52, "600 K": -25, "1000 K": -181}, "vibrational_entropy_J_per_K_mol_atoms": {"50 K": 0.6, "100 K": 3.3, "200 K": 10.4, "298 K": 16.9, "600 K": 31.4, "1000 K": 43.4}, "isochoric_heat_capacity_J_per_K_mol_atoms": {"50 K": 1.8, "100 K": 6.6, "200 K": 14.0, "298 K": 18.1, "600 K": 22.7, "1000 K": 24.1}, "isochoric_specific_heat_at_298_K_J_per_g_K": 0.519, "mean_on_site_force_constant_N_per_m": {"Ni": 206, "As": 724, "O": 264}, "rms_displacement_along_one_axis_at_298_K_Å": {"Ni": 0.067, "As": 0.057, "O": 0.075}, "rms_displacement_along_one_axis_at_0_K_Å": {"Ni": 0.039, "As": 0.033, "O": 0.053}, "rms_displacement_by_axis_at_298_K_Å": {"Ni": {"a": 0.064, "b": 0.069, "c": 0.066}, "As": {"a": 0.06, "b": 0.055, "c": 0.057}, "O": {"a": 0.074, "b": 0.076, "c": 0.075}}}, "measured": ["Measured on Ni3(AsO4)2 (phase not stated): heat capacity 265.4 J/(mol K), or 20.42 J/(K·mol of atoms) (298.15 K).", "Measured on Ni3(AsO4)2 (phase not stated): heat capacity 265.4 J/(mol K) (298.15 K)."], "ground_state": {"method": "r²SCAN+U", "program": "dft", "energy_above_hull_meV_per_atom": 0, "magnetic_order": "ferrimagnetic", "kind_of_order_is_decided_in_this_method": false}, "notes_on_the_results": {"notes": ["The zone's boundary is listed only where a wave doubles the cell. The softest mode there has 42% of its kinetic energy on Ni, 32% on As and 26% on O, and moves the atoms mostly along b.", "The remaining notes are on the crystal's structure and ground state.", "The magnetic order is undecided, since the lowest states are too close to rank with confidence."]}, "run_times": {"this_property": ["r²SCAN+U single point, 197 runs (spin-polarised): from 30 s (26 atoms, 64 k-points) to 1.9 min (52 atoms, 32 k-points) on 16 vCPUs (AMD EPYC), summing to 4.0 h.", "PBEsol+U single point (26 atoms, 45 k-points, spin-polarised): 32 s on 4 vCPUs (AMD EPYC).", "PBEsol+U single point (26 atoms, 160 k-points, spin-polarised): 31 s on 16 vCPUs (AMD EPYC).", "PBEsol+U relaxation (26 atoms, 45 k-points, spin-polarised, 5 steps): 19 s on 16 vCPUs (AMD EPYC).", "PBEsol+U single point with band energies, 2 runs (26 atoms, 160 k-points, spin-polarised): 37 s (bands at 20 k-points) and 56 s (bands at 82 k-points) on 16 vCPUs (AMD EPYC).", "PBEsol+U DFPT permittivity and Born charges with their ground state (26 atoms, 72 k-points, 288-point k-mesh for the field's response in a reduced basis, spin-polarised): 7.6 min on 16 vCPUs (AMD EPYC).", "phonopy, phonon spectrum and thermal properties from given force constants (26 atoms): 19 s on 4 vCPUs (Intel Xeon).", "phonopy, phonon density of states from given force constants (26 atoms): 7 s on 4 vCPUs (Intel Xeon).", "phonopy, phonon dispersion from given force constants (26 atoms): 2 s on 4 vCPUs (Intel Xeon).", "Together these used 67 vCPU-hours."]}}